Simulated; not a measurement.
{"formula": "LaSiP3", "space_group": "Pna2_1", "property": "effective masses", "method": {"name": "r²SCAN without spin–orbit coupling or phonons, as the bare bands' conductivity masses, averaged over each edge's carriers at 300 K", "program": "The DFT code and BoltzTraP2 26.3.1", "known_error": "In our tests against HSE06 with spin–orbit coupling, r²SCAN's mean masses were 8% off for the electrons of 12 semiconductors and 13% off for the holes of nine, which were mostly too light."}, "notes": ["A carrier's mass is the harmonic mean over directions.", "The distance to the next band is the least at one k-point, among the states within 0.1 eV of the edge.", "Coordinates of k are in the reciprocal axes of the conventional cell."], "values": {"electron_mass_mₑ": 0.76, "electron_masses_by_direction_mₑ": {"along a": 0.4, "along c": 0.77, "along b": 6.7}, "electron_density_of_states_mass_mₑ": 1.3, "effective_density_of_conduction_states_at_300_K_per_cm3": 3.8e+19, "conduction_bottom_at": "zone-boundary point k = (0.5, 0, 0)", "distance_to_the_next_conduction_band_eV": 0.0, "hole_mass_mₑ": 2.5, "hole_masses_by_direction_mₑ": {"along c": 1.7, "along a": 2.5, "along b": 4.6}, "hole_density_of_states_mass_mₑ": 4.2, "effective_density_of_valence_states_at_300_K_per_cm3": 2.1e+20, "valence_top_at": "near k = (0.36, 0, 0)", "distance_to_the_next_valence_band_eV": 0.0}, "structure": {"cell": {"a": 5.991, "b": 25.537, "c": 5.79}, "sites": [["La", "4a", 0.0253, 0.0899, 0.001], ["La", "4a", 0.0263, 0.4004, 0.5], ["Si", "4a", 0.0519, 0.794, 0.0803], ["Si", "4a", 0.1181, 0.2905, 0.0771], ["P", "4a", 0.0188, 0.3712, 0.9983], ["P", "4a", 0.025, 0.7877, 0.4675], ["P", "4a", 0.0297, 0.1244, 0.4989], ["P", "4a", 0.096, 0.2824, 0.4649], ["P", "4a", 0.1794, 0.5025, 0.2], ["P", "4a", 0.1809, 0.5023, 0.8071]], "relaxed_in": "r²SCAN", "starting_structure": "a calculated one from the Alexandria database"}, "ground_state": {"method": "r²SCAN", "program": "dft", "energy_above_hull_meV_per_atom": 0, "magnetic_order": "none"}, "notes_on_the_results": {"notes": ["The remaining notes are on the crystal's structure and ground state.", "At its size, the gap in r²SCAN is typically 20 to 40% too narrow, by our tests, and can be under half the real one."]}, "run_times": {"this_property": ["r²SCAN single point with band energies, 7 runs (40 atoms, 30 k-points): from 17 s (bands at 2 k-points) to 4.9 min (bands at 320 k-points) on 16 vCPUs (AMD EPYC), summing to 18 min.", "BoltzTraP2, band interpolation and Boltzmann transport (40 atoms, 11 bands, 623 irreducible k-points): 7 s on 4 vCPUs (AMD EPYC).", "Together these used 4.8 vCPU-hours."]}}